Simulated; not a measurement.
{"formula": "Ba11Os4O24", "space_group": "I4_1/a", "property": "orbital make-up of the electronic states", "method": {"name": "r²SCAN, with Löwdin's projections of the states", "program": "our DFT code", "known_error": "In our tests on 61 crystals, our DFT code and VASP agreed within 0.05 eV on a centre and 1 point on a share nine times in ten, but another choice of orbitals often changes a share by 10 to 60% of itself, and typically moves a centre by 0.1 eV, or by 0.3 for an early metal's d and 0.7 for a metal's p."}, "notes": ["Our DFT code projects the states on free atoms' orbitals, made orthogonal by Löwdin's method, and our own script averages over energy, so counts and shares are approximate.", "A shell's centre is the mean energy of the middle 80% of its filled states, over all its element's atoms, and its marks are the means around their 10% and 90% points. Its count includes its share of the bonds, so a formally empty shell has one too.", "What a shell has below the lowest energy that is counted, as in the 2s bands of N, O and F, is left out, so its count can be short.", "Energies are from the valence-band top, and states are counted down to −12 eV, or −17 for Ba 5p. A shell may have gaps between its marks, so its centre is a mean and needn't be a level. Weight in a distant band can pull a mark far out, and the centre too.", "The shares of the highest filled and the lowest empty state are means over any states that are degenerate with them. Those within 0.3 eV can differ, since a flatter band nearby can outweigh that state.", "The rest of the states lies in shells that aren't named, such as most elements' outer s, or in no orbital, as between the atoms. Most metals' empty p shells aren't projected on, so their neighbours' counts and shares take in part of that weight.", "The empty d shell of Ba is projected on for the shares, and not for the counts.", "The d shell of Ba is wide enough to take in part of the neighbours' states, so its weight in the filled states can be too high.", "These states are calculated without spin–orbit coupling, which would split Ba 5p and Os 5d.", "The remaining notes are on the crystal's structure and ground state.", "The magnetic orders were compared without spin–orbit coupling, which is strong on Os, and can change which is lowest.", "r²SCAN can choose the wrong magnetic order, or give one to a crystal that really has none."], "caution": "The crystal's structure or ground state is in some doubt; see the notes after the results.", "structure": {"origin_choice": 2, "cell": {"a": 12.273, "c": 16.675}, "sites": [["Ba", "4a", 0, 0.25, 0.125], ["Ba", "8e", 0, 0.25, 0.3599], ["Ba", "16f", 0.0264, 0.0398, 0.7208], ["Ba", "16f", 0.2081, 0.0123, 0.1356], ["Os", "8c", 0, 0, 0], ["Os", "8d", 0, 0, 0.5], ["O", "16f", 0.0117, 0.489, 0.1137], ["O", "16f", 0.0696, 0.4244, 0.5812], ["O", "16f", 0.0972, 0.1179, 0.4801], ["O", "16f", 0.0973, 0.4363, 0.4238], ["O", "16f", 0.1143, 0.3844, 0.9886], ["O", "16f", 0.111, 0.1087, 0.0024]], "relaxed_in": "r²SCAN", "starting_structure": "a calculated one from the Materials Project"}, "values": {"filled_shells": {"Ba 5p": {"electrons_per_atom": 5.9, "centre_eV": -11.97, "lower_mark_eV": -12.5, "upper_mark_eV": -10.7}, "Os 5d": {"electrons_per_atom": 4.9, "centre_eV": -5.7, "lower_mark_eV": -6.7, "upper_mark_eV": -1.3}, "O 2p": {"electrons_per_atom": 5.0, "centre_eV": -3.26, "lower_mark_eV": -6.1, "upper_mark_eV": -1.8}}, "shares_within_0.3_eV_of_the_valence_band_top_percent": {"O 2p": 46, "Os 5d": 44, "Ba 5d": 6, "the rest": 4}, "shares_within_0.3_eV_of_the_conduction_band_bottom_percent": {"Os 5d": 47, "O 2p": 44, "Ba 5d": 6, "the rest": 4}, "shares_of_the_highest_filled_state_percent": {"O 2p": 49, "Os 5d": 42, "Ba 5d": 5, "the rest": 4}, "shares_of_the_lowest_empty_state_percent": {"Os 5d": 46, "O 2p": 41, "Ba 5d": 8, "the rest": 4}}, "ground_state": {"method": "r²SCAN", "program": "our DFT code", "energy_above_hull_meV_per_atom": 0, "magnetic_order": "antiferromagnetic", "kind_of_order_is_decided_in_this_method": false}, "notes_on_the_results": {"notes": ["The highest energy at which Ba 5p holds most of the states is −11.44 eV, and the next band begins 4.35 eV above that.", "The remaining notes are on the crystal's structure and ground state.", "The magnetic order is undecided, since the lowest states are too close to rank with confidence.", "The gap depends on the order: in r²SCAN and on the same k-points, another state, with a net moment of 1.0 μB per formula unit, has a gap that is 0.05 eV narrower.", "The ground state's band edges weren't searched for again with spin–orbit coupling, so its gap with that may be too wide.", "Without a U, the gap in r²SCAN of a compound with moments on an open d shell can be several times too narrow."]}, "run_times": {"this_property": ["Our DFT code, r²SCAN single point with density of states, 2 runs (78 atoms, 4×4×4 k-mesh, 7×7×7 k-mesh for the density of states, spin-polarised): 46 to 48 min each on 32 vCPUs (Intel Xeon).", "Of these, the runs added for the analysis of the shells (methods run: r²SCAN) used 25 vCPU-hours.", "Of these, the runs added for the analysis of the band edges (methods run: r²SCAN) used 25 vCPU-hours.", "A calculation may also rest on runs that weren't added for it."]}}